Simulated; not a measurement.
{"formula": "Na3Cr2PaTe6", "space_group": "C2/m", "property": "electric field gradients and quadrupole couplings", "method": {"name": "r²SCAN+rVV10", "program": "dft", "known_error": "In our tests on 74 crystals, none a known magnet or with a U, 83 quadrupole couplings lay typically 10% from the measured ones, but small ones can be far off, and in four salts with nearly degenerate d orbitals Fe's Mössbauer splittings were mostly 1.6 to 3 times too large."}, "notes": ["The gradients are for atoms at rest. Vzz is the tensor's principal value of largest size. A coupling is the size of eQVzz/h, for the isotope's tabulated quadrupole moment Q (Stone, IAEA, INDC(NDS)-0833, 2021). A site's number counts its element's sites in the structure's order.", "Spin–orbit coupling is left out, which can move the gradients at and beside Pa and Te. In our tests it moved some heavy elements' by next to nothing, and Bi's in Bi₂Se₃ by over half.", "The gradients are those of the magnetic state, whose order, uneven filling of the orbitals or slight distortion can give a site a gradient or an asymmetry that the structure's symmetry forbids. Where it makes a site's atoms differ, the largest is given. An NQR line leaves out the hyperfine field of that order, which would split it.", "The remaining notes are on the crystal's structure and ground state.", "Few compounds of Pa have been made, so a missing competing phase is likelier than usual.", "A partly filled 5f shell has several states in r²SCAN, and a calculation can end in one that is up to 0.1 eV per atom above the lowest, with another gap and another ranking of the magnetic orders. In our tests, r²SCAN's volumes for metals with moments on uranium, plutonium or americium ran from 6% too small to 15% too large.", "The ground state's moments on protactinium are the spins alone, without the orbital moments that spin–orbit coupling brings. The real moments on protactinium, and their order, may be quite different, and in many such metals they vanish.", "DFT can miss strong correlation in the 5f bands of protactinium, so the real states at the Fermi level may be quite different.", "r²SCAN+rVV10 can give a metal moments that are too large, or that the real one lacks, and can choose the wrong order.", "r²SCAN puts the magnetic metals Cr, Fe and Co too low in energy beside many of their compounds, so this crystal's energy above the hull may be too high."], "caution": "Some of these results are doubtful; see the notes after them.", "values": {"sites": {"Na1": {"Vzz_1e21_V_per_m2": -0.45, "asymmetry": 0.52, "Vzz_axis": "at 13° to its shortest bond (to Te)", "isotope": "23Na", "quadrupole_coupling_size_MHz": 1.13, "highest_NQR_line_MHz": 0.588}, "Na2": {"Vzz_1e21_V_per_m2": -0.29, "asymmetry": 0.77, "Vzz_axis": "at 44° to its shortest bond (to Te)", "isotope": "23Na", "quadrupole_coupling_size_MHz": 0.727, "highest_NQR_line_MHz": 0.397}, "Cr": {"Vzz_1e21_V_per_m2": -0.43, "asymmetry": 0.42, "isotope": "53Cr", "quadrupole_coupling_size_MHz": 1.57, "highest_NQR_line_MHz": 0.806}, "Pa": {"Vzz_1e21_V_per_m2": null}, "Te1": {"Vzz_1e21_V_per_m2": -16.7, "asymmetry": 0.28}, "Te2": {"Vzz_1e21_V_per_m2": -16.5, "asymmetry": 0.24}}}, "structure": {"cell": {"a": 7.254, "b": 12.531, "c": 7.815, "beta": 108.01}, "sites": [["Na", "2a", 0, 0, 0], ["Na", "4g", 0, 0.3408, 0], ["Cr", "4h", 0, 0.1677, 0.5], ["Pa", "2d", 0, 0.5, 0.5], ["Te", "4i", 0.2201, 0, 0.7179], ["Te", "8j", 0.2494, 0.3241, 0.7215]], "relaxed_in": "r²SCAN+rVV10", "starting_structure": "a calculated one from the Alexandria database"}, "ground_state": {"method": "r²SCAN+rVV10", "program": "dft", "energy_above_hull_meV_per_atom": 40, "magnetic_order": "ferromagnetic", "kind_of_order_is_decided_in_this_method": false}, "notes_on_the_results": {"notes": ["In 10²¹ V/m², Vzz comes out as +2.0 (asymmetry 0.19) at Pa. That isn't given as a value, since the f shell may be partly filled, and this calculation can't be relied on for which of its orbitals are filled.", "At Cr, Te1 and Te2, a coarser mesh of k-points may change the gradient by up to a quarter, or by 0.04 × 10²¹ V/m² where it is small.", "The remaining notes are on the crystal's structure and ground state.", "The magnetic order is undecided, since the lowest states are too close to rank with confidence."]}, "run_times": {"this_property": ["r²SCAN+rVV10 single point with electric field gradients, 2 runs (12 atoms, spin-polarised): 1.9 min (256 k-points) and 3.3 min (525 k-points) on 16 vCPUs (Intel Xeon)."]}}